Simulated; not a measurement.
{"formula": "UBr2Cl2", "space_group": "C2/m", "property": "band gap", "method": {"name": "HSE06, without phonons or spin–orbit coupling", "program": "dft", "known_error": "We have no test on such magnets, and in our tests on four magnetic dioxides of actinides HSE06 missed the measured gap by 0.3 eV on average."}, "notes": ["Whether the gap is direct is judged in the zone of the magnetic cell, which is twice as large as the crystal's primitive cell and folds its bands.", "Spin–orbit coupling, which is left out, splits a partly filled f shell, and may change this gap markedly.", "The remaining notes are on the crystal's structure and ground state.", "A partly filled 5f shell has several states in r²SCAN, and a calculation can end in one that is up to 0.1 eV per atom above the lowest, with another gap and another ranking of the magnetic orders.", "The ground state's moments on uranium are the spins alone, without the orbital moments that spin–orbit coupling brings. The real moments on uranium, and their order, may be quite different, or they may vanish.", "r²SCAN puts the filled 5f levels of uranium too high and the empty ones too low, so the real gap may be much wider than r²SCAN's, as it was by 1.5 to 2 eV in our tests of three dioxides.", "r²SCAN+rVV10 can choose the wrong magnetic order, or give one to a crystal that really has none."], "caution": "The crystal's structure or ground state is in some doubt; see the notes after the results.", "structure": {"cell": {"a": 10.809, "b": 8.36, "c": 6.999, "beta": 93.23}, "sites": [["U", "4i", 0.2012, 0, 0.4342], ["Br", "4i", 0.0576, 0, 0.7558], ["Br", "4i", 0.3397, 0, 0.1336], ["Cl", "8j", 0.1387, 0.3077, 0.3504]], "relaxed_in": "r²SCAN+rVV10", "starting_structure": "a calculated one, made by putting other elements into a structure from the Materials Project or the Crystallography Open Database and relaxing it with the learned potential PET-OMat"}, "values": {"band_gap_eV": 2.96, "gap_type": "direct", "least_direct_gap_eV": 2.96, "band_gap_with_spin_orbit_eV": null}, "ground_state": {"method": "r²SCAN+rVV10", "program": "dft", "energy_above_hull_meV_per_atom": 6, "band_gap_eV": 0.92, "band_gap_with_spin_orbit_eV": 0.78, "magnetic_order": "antiferromagnetic", "kind_of_order_is_decided_in_this_method": false}, "notes_on_the_results": {"notes": ["HSE06 with spin–orbit coupling isn't set up here for magnets. The change that the coupling makes in r²SCAN+rVV10 would leave a gap of 2.82 eV, but what it does to this partly filled shell there needn't hold in HSE06.", "The remaining notes are on the crystal's structure and ground state.", "The magnetic order is undecided, since the lowest states are too close to rank with confidence.", "The gap depends on the order: in r²SCAN+rVV10 and on the same k-points, another state, with a net moment of 2.0 μB per formula unit, has a gap that is 0.07 eV narrower."]}, "run_times": {"this_property": ["HSE06 single point with band energies, 2 runs (20 atoms, 16 k-points, bands at 4 k-points, spin-polarised): 5.0 to 5.9 min each on 32 vCPUs.", "PBEsol+U single point, 2 runs (20 atoms, 9 k-points, spin-polarised): 33 to 86 s each on 4 vCPUs (Intel Xeon).", "PBEsol+U search for the lowest filling of the orbitals (20 atoms, 9 k-points, spin-polarised, light settings): 3.8 min on 4 vCPUs (Intel Xeon).", "Together these used 6.2 vCPU-hours."]}}